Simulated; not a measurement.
{"formula": "TiCrMn2", "space_group": "P4/mmm", "property": "optical response and colour of a metal", "method": {"name": "r²SCAN", "program": "dft", "known_error": "In our tests on 21 metals, its reflectance near 633 nm missed the measured one by 4 percentage points in the median, but by 19 to 28 in copper, TiN and AuAl₂, and in an earlier test by 38 in VN."}, "notes": ["The spectrum is that of independent particles, without local fields or spin–orbit coupling. The free electrons' damping isn't calculated, but taken as 0.1 eV. The transitions between bands are smeared by 0.1 eV, and their lifetimes, which would smooth peaks and dips, are left out.", "A reflectance is a flat surface's at normal incidence, and the colour is that of its mirror reflection in daylight. They and ε are means over polarisations. The film is free-standing and has that mean ε, and the sunlight is AM1.5G. The sphere is far smaller than the wavelength, and a value for a range is a mean over photon energy. The dip is the lowest clear local minimum from 390 to 750 nm, and its place is only rough.", "These are the figures of the magnetic order that is given, and can change much with that order. The plasma energy and colour can be far off if the moments are false.", "The lowest plasmon is taken as the first energy at which ε₁ rises through zero with an ε₂ under 2, or under 5 if that zero is sharp. The strongest peak of energy loss can lie far higher. Over 8 eV ε₁ often grazes zero, so the plasmon can be many eV wide, and another zero could have counted. Its energy hasn't been tested against measurement.", "The remaining notes are on the crystal's structure and ground state.", "r²SCAN puts the magnetic metals Cr, Fe and Co too low in energy beside many of their compounds, so one that has been made can seem unstable, most of all where that element is among its competing phases.", "r²SCAN can give a metal moments that are too large, or that the real one lacks, and can choose the wrong order.", "r²SCAN's large moments on Mn made several metals' volumes over 5% too large in our tests."], "values": {"unscreened_plasma_energy_of_free_electrons_eV": 5.4, "least_unscreened_plasma_energy_over_polarisations_eV": 4.9, "polarisation_of_plasmon_and_onset": "across c", "lowest_plasmon_eV": 16.05, "interband_onset_eV": null, "reflectance_percent": {"450 nm": 40, "550 nm": 42, "633 nm": 45, "650 nm": 46}, "permittivity_at_633_nm": {"ε1": 2.3, "ε2": 14}, "dip_in_reflectance": {"wavelength_nm": 470, "reflectance_percent": 39}, "interband_ε2": {"0.5 eV": 36, "0.75 eV": 25, "1 eV": 18, "1.25 eV": 20, "1.5 eV": 15, "2 eV": 13, "3 eV": 15, "5 eV": 9.7}, "colour_CIELAB": {"L*": 71, "a*": 3, "b*": 2, "C*": 4}, "sunlight_absorbed_by_an_opaque_piece_percent": 45, "daylight_through_a_10_nm_film_percent": 33, "width_of_hyperbolic_range_eV": 0.0, "absorption_of_a_small_sphere_in_water_um2_per_um3": {"400 to 700 nm": 15, "700 to 1350 nm": 7.6}, "mean_interband_ε2_from_800_to_2500_nm": 21}, "structure": {"cell": {"a": 3.004, "c": 6.338}, "sites": [["Ti", "1a", 0, 0, 0], ["Cr", "1b", 0, 0, 0.5], ["Mn", "2h", 0.5, 0.5, 0.2606]], "relaxed_in": "r²SCAN", "starting_structure": "a calculated one from the Alexandria database"}, "ground_state": {"method": "r²SCAN", "program": "dft", "energy_above_hull_meV_per_atom": 5, "magnetic_order": "ferrimagnetic"}, "notes_on_the_results": {"notes": ["The free electrons' plasma energy is 5.40 eV (5.6 across c and 4.9 along c). The plasmon is given for light polarised across c, where the crystal conducts best. That polarisation's ε₁ first rises through zero at 1.93 eV, but with an ε₂ of 11 that is too damped to count as a plasmon. The lowest zero that is sharp, or has little loss, is the plasmon at 16.05 eV.", "Up to 8 eV, the mean ε₂ of the transitions between bands has a local peak of 18 at 3.4 eV. For light polarised across c, the ε₂ of the transitions between bands is already over 1 at 0.3 eV, the lowest energy that is looked at, so no onset is given. A clear window, in which it stays under 1 just above the plasmon, is looked for only where the plasmon lies under 5 eV.", "At 633 nm, depending on the polarisation, it reflects 43% across c and 48% along c, a contrast of 5 points.", "The absorption of a small sphere of it in water has no strong, clear peak between 0.5 and 5 eV, but rises to 52 μm² per μm³ by 5 eV. The sphere's plasmon needs ε₁ near −3.5 and a small ε₂.", "From 1.18 eV to 1.93 eV, ε₁ is negative for one polarisation and positive for another, and that is the widest of several such stretches. But to count as hyperbolic it has to be larger in size than ε₂ in both, and no such range is 0.05 eV wide. Within that stretch it comes nearest at 1.68 eV, where ε is −5.1 + 11i across c and 7.7 + 17i along c."]}, "run_times": {"this_property": ["r²SCAN single point with independent-particle optics (4 atoms, 3,584 k-points, 1,792-point k-mesh for the optics, 71 bands, k·p interpolation between the k-points, spin-polarised): 1.8 min on 4 vCPUs (Intel Xeon)."]}}